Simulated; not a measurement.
{"formula": "CaCuSn2", "space_group": "Immm", "property": "electric field gradients and quadrupole couplings", "method": {"name": "r²SCAN", "program": "dft", "known_error": "In our tests on 74 crystals, 83 quadrupole couplings of various elements lay typically 10% from the measured ones, and within 25% four times in five, though small ones can be far off."}, "notes": ["The gradients are for atoms at rest. Vzz is the tensor's principal value of largest size. A coupling is the size of eQVzz/h, for the isotope's tabulated quadrupole moment Q (Stone, IAEA, INDC(NDS)-0833, 2021). A site's number counts its element's sites in the structure's order.", "Spin–orbit coupling is left out, which can move the gradients at and beside Sn. In our tests it moved some heavy elements' by next to nothing, and Bi's in Bi₂Se₃ by over half."], "caution": "Some of these results are doubtful; see the notes after them.", "structure": {"cell": {"a": 4.519, "b": 9.324, "c": 17.935}, "sites": [["Ca", "4g", 0, 0.2337, 0], ["Ca", "4i", 0, 0, 0.1998], ["Cu", "8l", 0, 0.2568, 0.3554], ["Sn", "4i", 0, 0, 0.4179], ["Sn", "4j", 0.5, 0, 0.0771], ["Sn", "8l", 0, 0.3401, 0.1956]], "relaxed_in": "r²SCAN", "starting_structure": "a calculated one from the Alexandria database"}, "values": {"sites": {"Ca1": {"Vzz_1e21_V_per_m2": 0.26, "asymmetry": 0.84, "isotope": "43Ca", "quadrupole_coupling_size_MHz": 0.253, "highest_NQR_line_MHz": 0.05}, "Ca2": {"Vzz_1e21_V_per_m2": 0.34, "asymmetry": 0.23, "isotope": "43Ca", "quadrupole_coupling_size_MHz": 0.333, "highest_NQR_line_MHz": 0.071}, "Cu": {"Vzz_1e21_V_per_m2": 1.85, "asymmetry": 0.86, "Vzz_axis": "at 90° to its shortest bond (to Sn)", "isotope": "63Cu", "quadrupole_coupling_size_MHz": 9.85, "highest_NQR_line_MHz": 5.5}, "Sn1": {"Vzz_1e21_V_per_m2": -17.3, "asymmetry": 0.09}, "Sn2": {"Vzz_1e21_V_per_m2": 6.62, "asymmetry": 0.99}, "Sn3": {"Vzz_1e21_V_per_m2": 16.3, "asymmetry": 0.13}}}, "ground_state": {"method": "r²SCAN", "program": "dft", "energy_above_hull_meV_per_atom": 38, "magnetic_order": "none"}, "notes_on_the_results": {"notes": ["By Löwdin's projections, Cu's d orbitals hold 9.73 electrons, and dxy + dx²−y² − (dxz + dyz)/2 − dz² is −0.01, with z along the axis of Vzz. These counts move charge from anions to cations, so they compare only between sites with like neighbours, and to about 0.03 electron. A positive imbalance makes Vzz more positive, but uneven p orbitals, which aren't counted, often outweigh it.", "At Ca1, Ca2, Sn1, Sn2 and Sn3, a coarser mesh of k-points may change the gradient by up to a quarter, or by 0.04 × 10²¹ V/m² where it is small.", "Where the asymmetry is near 1, Vzz's sign and axis say little.", "The remaining notes are on the crystal's structure and ground state.", "Another structure of this formula, one built by analogy with a form of SrCuSn₂, in space group Cmcm, lies 19 meV per atom below the crystal."]}, "run_times": {"this_property": ["r²SCAN single point with electric field gradients, 2 runs (16 atoms): 19 s (288 k-points) and 42 s (512 k-points) on 16 vCPUs (Intel Xeon).", "r²SCAN single point (16 atoms, 288 k-points): 43 s on 16 vCPUs (Intel Xeon).", "Together these used 28 vCPU-minutes."]}}